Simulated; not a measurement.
{"step": "Mo(NH)F2* → Mo(NH)F* + F*", "face": "β-Mo₂N(001)", "about": "Part of a network of reactions for the thermal atomic layer deposition of Mo2N on itself. The slab was cut from the crystal at rev-vdW-DF2's lattice (a = 4.244, c = 7.987 Å), and is 10.3 Å thick, with its lowest 67% of atoms held and Mo and N outermost. In rev-vdW-DF2 it had the lowest surface energy of 12 endings with the film's own formula, of 8 low-index faces that aren't polar, each in its smallest cell. In rev-vdW-DF2's tests of this slab with Cl, CO and an adatom, a finer k-mesh than the energies' moved an energy of adsorption by up to 0.03 eV (1.3%), a wider cell (where the site was the same) by 0.01 eV (0.4%), and more held layers by 0.01 eV (0.6%), where the percentages are of those energies' mean size. In rev-vdW-DF2 3.5% of the bulk crystal's phonon modes are imaginary, down to 125i cm⁻¹, so it may distort, though this slab didn't. By that functional's static energies this ending would take up more N wherever the film is stable, so a lone fragment here binds to a face that would probably be partly covered. Vibrations are taken on a rigid slab, so by the reduced mass the stretch of a bond to one of its N, other than H's, can be a quarter or more too low. The film is taken to be this form of the crystal, though it may grow in another, or be amorphous.", "method": "Plane-wave PAW DFT in our DFT code. rev-vdW-DF2 made the structures and vibrations, from starts that learned potentials proposed, and r²SCAN+rVV10, optB88-vdW and RPBE are single points on those structures. optB88-vdW is close kin to rev-vdW-DF2, so their agreement shows little, and RPBE has no dispersion, so it binds large fragments too weakly. A star marks what is adsorbed. Each fragment is alone in its cell on a clean face, where a film that grows is crowded and rough. Energies are electronic, with no zero-point energy unless they say so. The slab is Mo72N36, with its lowest 72 atoms held, in a cell of 1.08 nm² by 27.5 Å, with a dipole correction. Its k-mesh is 2×2 shifted for structures and 3×3 shifted for energies, which are extrapolated from a Gaussian smearing of 0.2 eV. Each energy had a search for lower electronic states. rev-vdW-DF2's also tested for a magnet, and the other methods have spin only where it found one. Wavenumbers are with the slab held still, so by the reduced mass the stretch of a bond to one of its atoms is too low, by up to about half where that atom is much the lighter. Reactants and products are each at their lowest found, and apart, from runs that aren't among those timed here. Atoms count as bonded within 1.22 times the sum of their covalent radii plus 0.1 Å, and hollows of different stacking aren't told apart.", "search": "The learned potential PET-MAD began 18 scans and 40 guesses with the bonds half made, and refined the lowest, which it also tried at 24 other places. Another learned potential climbed from 32 copies of the lowest tops. DFT tried 4 of the lowest paths, and a lower one may exist. Moves between sites and conformers are taken to be faster than the step. One calculator jumped between all these structures, which is the likely cause of any warning on its trajectory's energy.", "known_errors": ["Against 15 barriers of small molecules on Ru, Rh, Ir and NiAl, derived from measurements (three are those of functionals that match molecular beams, one of them RPBE), the mean absolute error was 0.41 eV (46% of the mean size) in rev-vdW-DF2, 0.50 (55%) in r²SCAN+rVV10, 0.35 (39%) in optB88-vdW and 0.16 (18%) in RPBE. On average rev-vdW-DF2 put the 7 from the gas 0.56 eV (77%) too low, the 5 splittings on the surface 0.29 eV (31%) too low and the 3 recombinations 0.28 eV (22%) too high. In rev-vdW-DF2, 29 differences between them of over 0.2 eV (0.87 on average) were 58% off, and 86% had the right sign. So rev-vdW-DF2 missed our pass mark (0.2 eV and 25%, with differences under 50% off and 85% right in sign). RPBE met it. Trends between faces are barely tested. No measured case had a halogen, a precursor or a large ligand, or was on Mo or a silicide.", "In all 26 whole reactions that were checked against tabulated enthalpies (of metal halides, carbonyls and RuO₄), all four methods put the way from the gaseous precursor to the film too far uphill, by a mean 1.6 to 1.9 eV a molecule (47% to 57% of the mean size). Their spread doesn't show this error, and how it's shared among the steps is unknown.", "A random 162 steps were searched again on PET-MAD alone, about three times as hard and from another seed. In rev-vdW-DF2 its top was over 0.1 eV lower (about 14% of a typical barrier) in 24, and that much higher in 11. Only 10 of the lower ones were converged saddles that lead to the products, and those were at most 0.5 eV lower.", "As a test of the program alone, VASP made r²SCAN+rVV10 single points on the same structures for 1099 steps of smaller fragments without spin. Its barriers differed from our DFT code's by a mean 0.004 eV (0.6% of their mean size), and by at most 0.03."], "outcome": "The top is a saddle that was converged on DFT's forces, with a negative curvature along its mode. DFT relaxations from its two sides gave the structures before and after it. Those could stop at 0.05 eV/Å, so either may be a shelf and no true minimum.", "top_above_the_reactants_eV": {"rev-vdW-DF2": 0.44, "r²SCAN+rVV10": 0.46, "optB88-vdW": 0.39, "RPBE": 0.56, "range": "0.17 eV, 37% of their mean size (0.07 eV without RPBE)"}, "reaction_energy_eV": {"rev-vdW-DF2": -0.06, "r²SCAN+rVV10": -0.06, "optB88-vdW": -0.1, "RPBE": 0.0, "range": "0.10 eV, of values near zero (0.04 eV without RPBE)", "signs": "too near zero to tell"}, "rates": {"about": "By transition-state theory, at kT/h over the highest in free energy of the top and the two sides, with no tunnelling, diffusion or count of equivalent paths. Where two fragments meet, a constant is per site, and is to be multiplied by both coverages. The adsorbate's atoms vibrate harmonically on a rigid slab, with imaginary modes and those under 50 cm⁻¹ raised to that, which understates the entropy of what is loosely bound.", "°C": [200, 300, 400], "forward": {"rev-vdW-DF2_zero_point_change_to_the_top_eV": -0.04, "rev-vdW-DF2_prefactor_over_the_top_at_300_°C_per_s": "3.8e+12", "log10_rate_constant_per_s": {"rev-vdW-DF2": [8.2, 9.0, 9.6], "r²SCAN+rVV10": [8.0, 8.9, 9.4], "optB88-vdW": [8.7, 9.4, 9.9], "RPBE": [6.9, 7.9, 8.7], "range": [1.8, 1.5, 1.2], "range_without_RPBE": [0.7, 0.5, 0.5]}}, "backward": {"rev-vdW-DF2_zero_point_change_to_the_top_eV": -0.01, "rev-vdW-DF2_prefactor_over_the_top_at_300_°C_per_s": "2.9e+12", "log10_rate_constant_per_s": {"rev-vdW-DF2": [7.2, 8.1, 8.8], "r²SCAN+rVV10": [7.0, 8.0, 8.7], "optB88-vdW": [7.3, 8.2, 8.9], "RPBE": [6.5, 7.6, 8.3], "range": [0.8, 0.6, 0.6], "range_without_RPBE": [0.3, 0.2, 0.2]}}}, "in_rev-vdW-DF2": {"apart": {"Mo(NH)F2*": "Mo to 4 Mo; F to 1 Mo; N to 1 Mo", "Mo(NH)F*": "Mo to 4 Mo; F to 1 Mo; N to 1 Mo", "F*": "F to 1 Mo"}, "along_the_path": {"before": {"eV_against_the_top_on_the_structures_mesh": -0.21, "parting_Mo1–F2_Å": 2.19, "bonded": "Mo to 4 Mo; F to 1 Mo (×2); N to 1 Mo"}, "top": {"eV_against_the_top_on_the_structures_mesh": 0.0, "parting_Mo1–F2_Å": 3.38, "bonded": "Mo to 4 Mo; F to 1 Mo (×2); N to 1 Mo"}, "after": {"eV_against_the_top_on_the_structures_mesh": -0.04, "parting_Mo1–F2_Å": 3.67, "bonded": "Mo to 4 Mo; F to 2 Mo; F to 1 Mo; N to 1 Mo"}}, "at_the_top": {"bonds_to_the_slab_Å": {"Mo1–Mo(s)": [2.55, 2.76, 2.79, 2.82], "F2–Mo(s)": [2.06], "F3–Mo(s)": [2.17], "N4–Mo(s)": [2.06]}, "own_bonds_Å": {"Mo1–F3": 2.01, "Mo1–N4": 1.86, "N4–H5": 1.02}, "bader_charge_e": -1.34, "bader_charges_e": {"Mo1": 0.86, "F2": -0.72, "F3": -0.69, "N4": -1.17, "H5": 0.38}, "work_function_eV": {"clean": 4.15, "with_it": 4.12}, "d_band_centre_of_the_bonded_atoms_when_clean_eV": -0.3, "largest_move_of_a_slab_atom_Å": 0.19, "wavenumbers_cm-1": "64i 111 128 155 173 198 220 272 390 420 480 503 660 746 3420", "structure_Å": "Mo1 0.00 0.00 1.53; F2 -2.67 2.06 1.45; F3 -1.49 -1.31 1.85; N4 1.24 1.36 1.80; H5 1.62 1.98 2.52; Mo(s) 1.42 1.56 -0.24; Mo(s) -1.58 -1.42 -0.32; Mo(s) 1.33 -1.34 -0.19; Mo(s) -1.52 1.57 -0.19"}}, "run_times": ["a search for a fragment's poses with the learned potential PET-MAD (113 atoms): 495 s on 16 vCPUs (AMD EPYC).", "a search for a step's saddles with the learned potential PET-MAD (113 atoms): 1,120 s on 16 vCPUs (Intel Xeon).", "rev-vdW-DF2 search for a saddle and its ends in our DFT code, with the learned potential PET-MAD choosing the steps, 2 runs (113 atoms): 630 to 1,017 s each on 16 vCPUs (AMD EPYC).", "rev-vdW-DF2 relaxation of a slab in our DFT code (108 atoms): 56 s on 16 vCPUs (AMD EPYC).", "rev-vdW-DF2 single point on a slab in our DFT code, with a search for lower electronic states, 3 runs (108 to 113 atoms): 31 to 1,487 s each on 16 vCPUs (AMD EPYC, Intel Xeon).", "r²SCAN+rVV10 single point on a slab in our DFT code, with a search for lower electronic states, 2 runs (108 to 113 atoms): 202 to 227 s each on 16 vCPUs (AMD EPYC).", "optB88-vdW single point on a slab in our DFT code, with a search for lower electronic states, 2 runs (108 to 113 atoms): 86 to 95 s each on 16 vCPUs (AMD EPYC, Intel Xeon).", "RPBE single point on a slab in our DFT code, with a search for lower electronic states, 2 runs (108 to 113 atoms): 122 to 181 s each on 16 vCPUs (Intel Xeon).", "searches for saddles and their ends with a learned potential, and not DFT (113 atoms): 19 s on one shared H100.", "rev-vdW-DF2 force constants of an adsorbate by finite differences in our DFT code (113 atoms): 523 s on 16 vCPUs (AMD EPYC)."]}